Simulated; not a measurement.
{"formula": "TmWO4Cl", "space_group": "P-1", "property": "surface energy and band edges", "of": {"face": "(0 1 0)", "termination": "Cl, with O at 0.96 Å beneath it as cut"}, "method": {"name": "r²SCAN on a slab, with HSE06 for the band edges that are marked so", "program": "our DFT code", "known_error": "In our tests on ten faces, ionisation energies were on average 0.4 eV off in HSE06 and 0.8 in r²SCAN, and up to 1.1 and 1.7 too low (MgO), and seven faces' affinities 0.3 and 0.4 eV off on average, and up to 0.9 and 1.2; the surface energy is untested."}, "notes": ["The band edges are the crystal's own, and leave out the face's states in the gap.", "The cut isn't flat, but goes round some atoms.", "The cut breaks 5.1 Tm–Cl (2.71 Å) and 5.1 Tm–O (2.24 Å) bonds per nm², for the two new faces together.", "The band edges leave out the 4f levels of Tm, which may really lie in the gap and set the ionisation energy or the affinity.", "The slab is bare and stoichiometric. A learned potential (PET-OMat) chose its cut and starting positions, from which r²SCAN relaxed it, with its middle held. A reconstruction may have been missed.", "The values leave out spin–orbit coupling.", "The remaining notes are on the crystal's structure and ground state.", "Tm is calculated as trivalent, with its 4f electrons held in the core, so their moment and levels are left out. Its PAW file is pslibrary's, regenerated with an added f projector that was set by agreement with VASP.", "Tm's empty 4f level may really lie below the conduction band, and narrow the gap.", "The gap in r²SCAN is usually too narrow, unless a real 4f level lies inside it.", "The ground state's values with spin–orbit coupling are our DFT code's without it, plus the changes that VASP finds in r²SCAN, since our DFT code can't add it with our PAW files that hold 4f electrons in the core."], "caution": "Some of these results are doubtful; see the notes after them.", "values": {"surface_energy_J_per_m2": null, "ionisation_energy_eV": 8.45, "electron_affinity_eV": 4.62, "ionisation_energy_hse06_eV": 9.06, "electron_affinity_hse06_eV": 4.33, "gap_at_face_eV": 3.7, "filled_surface_states_above_valence_top_eV": 0.14, "tensile_surface_stress_averaged_over_directions_N_per_m": 0.4, "outer_atoms_move_out_from_slab_middle_A": {"Cl": 0.18}}, "structure": {"cell": {"a": 5.904, "b": 6.513, "c": 6.859, "alpha": 73.71, "beta": 76.99, "gamma": 70.55}, "sites": [["Tm", "2i", 0.2419, 0.2024, 0.3687], ["W", "2i", 0.3817, 0.3553, 0.7646], ["O", "2i", 0.092, 0.5194, 0.6991], ["O", "2i", 0.3581, 0.2526, 0.0321], ["O", "2i", 0.4195, 0.4752, 0.3108], ["O", "2i", 0.4759, 0.1288, 0.631], ["Cl", "2i", -0.0005, 0.031, 0.7303]], "relaxed_in": "r²SCAN", "starting_structure": "a calculated one from the Materials Project", "slab": {"atoms": 42, "thickness_A": 18.0, "surface_cell": {"a": 5.9, "b": 6.86, "gamma": 103.0}}}, "ground_state": {"method": "r²SCAN", "program": "our DFT code", "energy_above_hull_meV_per_atom": 0, "magnetic_order_without_4f_moments": "none"}, "notes_on_the_results": {"notes": ["Relaxed in a learned potential, the crystal would itself distort in this face's cell. That may have lowered the surface energy by up to 0.26 J/m², so it isn't given as a value. The slab's free planes may have distorted too, so its other values are less sure.", "Relaxing moves Cl atoms by up to 1.1 Å, so the values are of a face that has rearranged, and may no longer end as it was cut."]}, "run_times": {"this_property": ["The learned potential PET-OMat, first guess at the structure, which DFT may not use (14 atoms): 14 s on 4 vCPUs (Intel Xeon).", "The learned potential PET-OMat, screening and relaxations of candidate slabs, 3 runs (at most 128 atoms): from 1.9 min (1 face) to 5.4 min (14 faces) on 16 vCPUs, summing to 9.4 min.", "Our DFT code, r²SCAN relaxation in a fixed cell, 6 runs (9 k-points, cell with vacuum): from 19 s (28 atoms, 8 steps) to 51 s (70 atoms, 8 steps) on 16 vCPUs, summing to 3.9 min.", "Our DFT code, r²SCAN single point, 6 runs (cell with vacuum): from 16 s (42 atoms, 9 k-points) to 27 s (70 atoms, 9 k-points) on 16 vCPUs (AMD EPYC), summing to 2.0 min.", "Our DFT code, r²SCAN single point, 6 runs: from 8 s (14 atoms, 45 k-points) to 29 s (42 atoms, 4 k-points, cell with vacuum) on 4 vCPUs (AMD EPYC), summing to 1.8 min.", "Our DFT code, r²SCAN single point with band energies, 3 runs (cell with vacuum): from 37 s (42 atoms, 12 k-points, bands at 29 k-points) to 52 s (70 atoms, 9 k-points, bands at 20 k-points) on 16 vCPUs (AMD EPYC), summing to 2.2 min.", "Our DFT code, r²SCAN single point with band energies, 2 runs (14 atoms, bands at 1 k-point): 6 s (24 k-points) and 7 s (36 k-points) on 4 vCPUs (AMD EPYC).", "Our DFT code, HSE06 single point with band energies (14 atoms, 24 k-points, bands at 6 k-points): 1.7 min on 16 vCPUs (AMD EPYC).", "Our DFT code, HSE06 single point, 3 runs (cell with vacuum): from 4.7 min (28 atoms, 6 k-points) to 10 min (42 atoms, 4 k-points) on 16 vCPUs (AMD EPYC), summing to 23 min.", "Together these used 12 vCPU-hours.", "These runs were for 3 cuts of its faces together."]}}